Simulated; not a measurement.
{"formula": "Li2CN2", "space_group": "I4/mmm", "property": "Seebeck coefficient against doping and temperature", "of": {"carriers": "holes"}, "method": {"name": "Boltzmann equation at a constant relaxation time, on HSE06's bands with spin–orbit coupling, as our own script fitted them to its levels and r²SCAN's", "program": "The DFT code and BoltzTraP2 26.3.1", "known_error": "In our only tests with gaps over 1 eV in r²SCAN, on three oxides and TiCoSb, whose gaps reach 2.2 eV, it fell short of all 14 measured coefficients, typically by a third."}, "notes": ["BoltzTraP2 interpolated the bands from 192 k-points that symmetry leaves distinct, and misses further points near the edges by about 1 meV.", "Each mass is that of one parabolic band with as many holes and the same conductivity or Seebeck coefficient.", "The values without an axis are for grains of all orientations side by side.", "While one sign of carrier conducts, the coefficient depends on how the relaxation time changes with energy, and not on its length. The second set of values has scattering in proportion to the density of states, which in doped crystals missed measurements by more, nearly always falling short, and sometimes had the wrong sign.", "Doping only moves the Fermi level in the static crystal's bands, which is crude at 10²¹ per cm³. Phonon drag and polarons are left out, and whether the crystal can be so doped or so heated isn't calculated.", "The remaining notes are on the crystal's structure and ground state.", "The gap in r²SCAN is typically 20 to 30% too narrow, by our tests."], "caution": "Some of these results are doubtful; see the notes after them.", "values": {"net_doping_per_cm3": [1e+18, 1e+19, 1e+20, 1e+21], "seebeck_coefficient_microvolt_per_K": {"300 K": [615, 417, 226, 76], "600 K": [706, 508, 312, 135], "900 K": [760, 562, 365, 179]}, "seebeck_coefficient_with_scattering_by_density_of_states_microvolt_per_K": {"300 K": [551, 355, 175, 47], "600 K": [650, 453, 259, 91], "900 K": [703, 505, 308, 126]}, "seebeck_coefficient_by_axis_microvolt_per_K": {"a": {"300 K": [619, 421, 230, 77], "600 K": [710, 512, 316, 138], "900 K": [765, 567, 370, 184]}, "c": {"300 K": [613, 415, 224, 75], "600 K": [704, 506, 310, 134], "900 K": [758, 560, 363, 177]}}, "conductivity_over_relaxation_time_1e18_per_ohm_m_s": {"300 K": [0.023, 0.23, 2.3, 21], "600 K": [0.022, 0.22, 2.1, 20], "900 K": [0.02, 0.2, 2.0, 19]}, "conductivity_over_relaxation_time_by_axis_1e18_per_ohm_m_s": {"a": {"300 K": [0.01, 0.1, 1.0, 9.8], "600 K": [0.0098, 0.098, 0.98, 9.5], "900 K": [0.0094, 0.094, 0.93, 9.0]}, "c": {"300 K": [0.048, 0.48, 4.8, 44], "600 K": [0.045, 0.45, 4.5, 42], "900 K": [0.042, 0.42, 4.2, 39]}}, "fermi_level_below_the_valence_band_top_eV": {"300 K": [-0.11, -0.05, 0.01, 0.14], "600 K": [-0.29, -0.17, -0.05, 0.12], "900 K": [-0.49, -0.31, -0.13, 0.09]}, "conductivity_mass_in_electron_masses": {"300 K": [1.2, 1.2, 1.2, 1.3], "600 K": [1.3, 1.3, 1.3, 1.4], "900 K": [1.4, 1.4, 1.4, 1.5]}, "seebeck_mass_in_electron_masses": {"300 K": [2.6, 2.6, 2.6, 2.6], "600 K": [2.6, 2.6, 2.6, 2.6], "900 K": [2.6, 2.6, 2.6, 2.7]}, "highest_power_factor_over_relaxation_time_1e10_W_per_m_K2_s": {"300 K": 14, "600 K": 37, "900 K": 61}, "doping_at_that_power_factor_per_cm3": {"300 K": 4e+20, "600 K": 9e+20, "900 K": 1e+21}, "seebeck_coefficient_at_that_power_factor_microvolt_per_K": {"300 K": 134, "600 K": 143, "900 K": 179}, "gap_of_these_bands_eV": 4.89}, "structure": {"cell": {"a": 3.656, "c": 8.705}, "sites": [["Li", "4d", 0, 0.5, 0.25], ["C", "2a", 0, 0, 0], ["N", "4e", 0, 0, 0.141]], "relaxed_in": "r²SCAN", "starting_structure": "a measured one from the Crystallography Open Database"}, "ground_state": {"method": "r²SCAN", "program": "dft", "energy_above_hull_meV_per_atom": 0, "magnetic_order": "none"}, "notes_on_the_results": {"notes": ["The bands are r²SCAN's, corrected by a fit to HSE06's own levels at 60 k-points. Near the edges the fit misses a point that is left out of it by about 1 meV, on average.", "The bands have a gap of 4.89 eV, against a gap of 4.05 eV in r²SCAN with spin–orbit coupling.", "Within 0.3 eV of their top, the valence bands have maxima at the zone-boundary point k = (0, 0, 1) (one valley, shared by 2 bands). Here k is in the reciprocal axes of the conventional cell. Valleys with a barrier of under 15 meV between them count as one.", "The highest power factor is sought among the dopings of 10¹⁷ to 10²¹ per cm³ that give the coefficient the carriers' own sign, and leave the Fermi level within 0.5 eV of the gap. At 900 K it is still rising at one of those limits.", "The remaining notes are on the crystal's structure and ground state.", "Learned potentials relaxed some other structures of this formula and put them higher, and DFT didn't calculate them, so one may still be lower."]}, "run_times": {"this_property": ["r²SCAN+SOC single point with band energies, 5 runs (5 atoms, 147 k-points): from 6 s (bands at 12 k-points) to 11 s (bands at 103 k-points) on 4 vCPUs (AMD EPYC), summing to 38 s.", "Gaussian-process model of a hybrid's correction to the bands, 3 runs: 1 s each on 4 vCPUs (AMD EPYC), summing to 3 s.", "HSE06+SOC single point with band energies, 2 runs (5 atoms, 75 k-points, light settings): 10 s (bands at 28 k-points) and 13 s (bands at 20 k-points) on 16 vCPUs (AMD EPYC).", "BoltzTraP2, band interpolation and Boltzmann transport (5 atoms, 3 bands, 192 irreducible k-points): 6 s on 4 vCPUs (AMD EPYC).", "BoltzTraP2, band interpolation and search for valleys (5 atoms, 3 bands, 192 irreducible k-points): 4 s on 4 vCPUs (AMD EPYC).", "Together these used 9.5 vCPU-minutes."]}}